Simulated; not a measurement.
{"formula": "Ta4WGeB2", "space_group": "I4/mcm", "property": "electric field gradients and quadrupole couplings", "method": {"name": "r²SCAN", "program": "dft", "known_error": "In our tests on 74 crystals, 83 quadrupole couplings of various elements lay typically 10% from the measured ones, and within 25% four times in five, though small ones can be far off."}, "notes": ["The gradients are for atoms at rest. Vzz is the tensor's principal value of largest size. A coupling is the size of eQVzz/h, for the isotope's tabulated quadrupole moment Q (Stone, IAEA, INDC(NDS)-0833, 2021).", "Spin–orbit coupling is left out, which can move the gradients at and beside Ta and W. In our tests it moved some heavy elements' by next to nothing, and Bi's in Bi₂Se₃ by over half.", "We haven't compared a gradient at W with measurement, so the known error doesn't cover it."], "caution": "Some of these results are doubtful; see the notes after them.", "values": {"sites": {"Ta": {"Vzz_1e21_V_per_m2": -9.73, "asymmetry": 0.56, "isotope": "181Ta", "quadrupole_coupling_size_MHz": 746, "highest_NQR_line_MHz": 155}, "W": {"Vzz_1e21_V_per_m2": 13.6, "asymmetry": 0.0}, "Ge": {"Vzz_1e21_V_per_m2": 7.86, "asymmetry": 0.0, "isotope": "73Ge", "quadrupole_coupling_size_MHz": 37.3, "highest_NQR_line_MHz": 6.21}, "B": {"Vzz_1e21_V_per_m2": 0.71, "asymmetry": 0.06, "Vzz_axis": "at right angles to c (towards a neighbouring B)", "isotope": "11B", "quadrupole_coupling_size_MHz": 0.701, "highest_NQR_line_MHz": 0.351}}}, "structure": {"cell": {"a": 6.185, "c": 11.596}, "sites": [["Ta", "16l", 0.166, 0.666, 0.1378], ["W", "4c", 0, 0, 0], ["Ge", "4a", 0, 0, 0.25], ["B", "8h", 0.3786, 0.8786, 0]], "relaxed_in": "r²SCAN", "starting_structure": "a calculated one, made by putting other elements into a structure from the Materials Project or the Crystallography Open Database and relaxing it with the learned potential PET-OMat"}, "ground_state": {"method": "r²SCAN", "program": "dft", "energy_above_hull_meV_per_atom": 0, "magnetic_order": "none"}, "notes_on_the_results": {"notes": ["Among the atoms of B, Vzz lies along 2 different directions.", "By Löwdin's projections, B's p orbital along the axis of Vzz holds 0.81 electrons, and the two across it 0.96 each on average. These counts move charge from anions to cations, so they compare only between sites with like neighbours, and to about 0.03 electron. In our tests an imbalance of under 0.2 electron followed the gradient poorly.", "At Ta, W and Ge, a coarser mesh of k-points may change the gradient by up to a quarter, or by 0.04 × 10²¹ V/m² where it is small."]}, "run_times": {"this_property": ["r²SCAN single point with electric field gradients (16 atoms, 864 k-points): 10 s on 16 vCPUs (AMD EPYC).", "r²SCAN single point with electric field gradients (16 atoms, 432 k-points): 21 s on 4 vCPUs (AMD EPYC).", "r²SCAN single point (16 atoms, 432 k-points): 35 s on 4 vCPUs (AMD EPYC).", "Together these used 6.4 vCPU-minutes."]}}